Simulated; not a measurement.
{"formula": "CsCoMnCl6", "space_group": "C2", "property": "relaxed structure and formation energy", "method": {"name": "r²SCAN+U+rVV10 (U = 2.3 eV on Co and 1.7 eV on Mn)", "program": "dft", "known_error": "On oxides and halides with a U in our tests, it missed measured formation enthalpies by 0.03 eV per atom and volumes by 2% on average. Its competing phases and elements may have used any of our builds. Put on one zero, their energies agreed within 0.13 meV per atom in nine of ten, but about one magnetic run in fifty ended in another state."}, "notes": ["A learned potential took the relaxation's first steps, and DFT finished it. No distortion of lower symmetry was looked for, except any that an order of spins or orbitals brings, so the crystal may be unstable against one.", "The hull is built from a list of measured and predicted phases of these elements, in the same method. Most of those were relaxed by a learned potential and then loosely by DFT, which in a few left the potential's cell as it was.", "The energies of the metals with a U, and of O₂, F₂ and Cl₂, each have a shift that is fitted to measured formation enthalpies.", "A label such as Cl1 counts that element's sites, in the structure's order.", "The formation energy is relative to bcc Cs, Co's fitted energy, Mn's fitted energy and Cl₂'s fitted energy.", "Our list of phases has no other structure of this formula, so none was compared.", "Its gap is called direct or indirect in the zone of the magnetic cell, which is twice as large as the crystal's primitive cell and folds its bands.", "In our tests on five chlorides and bromides, the gap in r²SCAN with a U was up to 1.5 eV too narrow.", "r²SCAN+U+rVV10 can choose the wrong magnetic order, or give one to a crystal that really has none."], "caution": "Some of these results are doubtful; see the notes after them.", "structure": {"cell": {"a": 6.145, "b": 11.09, "c": 7.783, "beta": 92.09}, "sites": [["Cs", "2a", 0, 0, 0], ["Co", "2b", 0, 0.3426, 0.5], ["Mn", "2b", 0, 0.6662, 0.5], ["Cl", "4c", 0.1354, 0.4976, 0.3214], ["Cl", "4c", 0.308, 0.6807, 0.672], ["Cl", "4c", 0.1843, 0.808, 0.3142]], "relaxed_in": "r²SCAN+U+rVV10 (U = 2.3 eV on Co and 1.7 eV on Mn)", "before_relaxation": {"source": "a calculated one from the Alexandria database", "space_group": "C2", "cell": {"a": 6.429, "b": 12.08, "c": 7.458, "beta": 95.27}, "sites": [["Cs", "2a", 0, 0, 0], ["Co", "2b", 0, 0.41, 0.5], ["Mn", "2b", 0, 0.7014, 0.5], ["Cl", "4c", 0.1686, 0.5379, 0.3486], ["Cl", "4c", 0.2314, 0.7163, 0.7453], ["Cl", "4c", 0.2459, 0.8218, 0.3343]]}}, "values": {"formation_energy_eV_per_atom": -1.416, "energy_above_hull_meV_per_atom": 63, "band_gap_eV": 0.66, "gap_is_direct": true, "least_direct_gap_eV": 0.66, "density_g_per_cm3": 2.88, "volume_Å3_per_atom": 29.45, "magnetic_order": "antiferromagnetic", "kind_of_order_is_decided_in_this_method": false, "net_moment_μB_per_formula_unit": 0.0, "dimensions_of_bonding": 3, "is_polar": true, "nearest_neighbours_Å": {"Mn–Cl": 2.28, "Co–Cl": 2.38, "Cs–Cl": 3.41}, "neighbours": {"Cs": "6 Cl (2 at 3.41 and 4 at 3.42 Å)", "Co": "6 Cl (2 at 2.38, 2 at 2.41 and 2 at 2.55 Å) [CoCl₆ octahedron, angles 80 to 100°]", "Mn": "6 Cl (2 at 2.28, 2 at 2.44 and 2 at 2.49 Å) [MnCl₆ octahedron, angles 83 to 100°]", "Cl1": "1 Co at 2.38 Å, 1 Mn at 2.49 Å (Co–Cl–Mn 95°) and 1 Cs at 3.42 Å", "Cl2": "1 Mn at 2.28 Å, 1 Co at 2.55 Å (Mn–Cl–Co 98°) and 1 Cs at 3.42 Å", "Cl3": "1 Co at 2.41 Å, 1 Mn at 2.44 Å (Co–Cl–Mn 97°) and 1 Cs at 3.41 Å"}, "shortest_distances_of_other_pairs_Å": {"Co–Mn": 3.59}, "lowest_mixture_of_other_formulas": [{"formula": "Cs2MnCl6", "space_group": "Fm-3m", "share_of_atoms": 0.5, "formation_energy_eV_per_atom": -1.705, "structure_is_from": "the Materials Project"}, {"formula": "CoCl2", "space_group": "R-3m", "share_of_atoms": 0.333, "formation_energy_eV_per_atom": -1.06, "structure_is_from": "the Materials Project"}, {"formula": "MnCl2", "space_group": "R-3m", "share_of_atoms": 0.167, "formation_energy_eV_per_atom": -1.635, "structure_is_from": "the Materials Project"}], "energy_above_that_mixture_meV_per_atom": 63}, "notes_on_the_results": {"notes": ["The crystal's relaxation moved far from the starting structure.", "Through its 6 Cl, Co shares edges with 3 Mn. Through its 6 Cl, Mn shares edges with 3 Co. That count leaves out Cs.", "The magnetic order is undecided, since the lowest states are too close to rank with confidence.", "The gap depends on the order: in r²SCAN+U+rVV10 and on the same k-points, another state, with a net moment of 1.0 μB per formula unit, has a gap that is 0.05 eV narrower.", "Occupations of the d shells' natural orbitals, out of 1 for each spin, with U = 2.3 eV on Co and 1.7 eV on Mn: Co, majority 1.00 × 4, 0.99 and minority 0.99, 0.98, 0.14, 0.13, 0.05; Mn, majority 1.00 × 3, 0.99, 0.62 and minority 0.23, 0.15, 0.06 × 2, 0.04.", "The electrons with a U may settle in several states, and this is the lowest that a search found in this cell."]}, "run_times": {"relaxation_and_ground_state": ["The learned potential PET-OMat, first guess at the structure, which DFT may not use (9 atoms): 6 s on 4 vCPUs (AMD EPYC).", "r²SCAN+U+rVV10 single point, 7 runs (spin-polarised): from 19 s (9 atoms, 36 k-points) to 50 s (9 atoms, 72 k-points, light settings) on 4 vCPUs (Intel Xeon), summing to 4.2 min.", "r²SCAN+U+rVV10 single point, 26 runs (spin-polarised): from 6 s (9 atoms, 108 k-points, light settings) to 66 s (18 atoms, 54 k-points, light settings) on 16 vCPUs, summing to 10 min.", "r²SCAN+U+rVV10 search for the lowest filling of the orbitals, 2 runs (spin-polarised, light settings): 86 s (18 atoms, 9 k-points) and 2.2 min (9 atoms, 12 k-points) on 4 vCPUs (Intel Xeon).", "r²SCAN+U+rVV10 relaxation, 2 runs (9 atoms, spin-polarised): 22 s (36 k-points, 9 steps) and 23 s (72 k-points, 2 steps) on 16 vCPUs.", "r²SCAN+U+rVV10 single point with band energies, 3 runs (18 atoms, 80 k-points, spin-polarised): from 25 s (bands at 11 k-points) to 76 s (bands at 98 k-points) on 16 vCPUs (Intel Xeon), summing to 2.6 min.", "Together these used 4.2 vCPU-hours."]}}